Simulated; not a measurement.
{"material": "amorphous Zn₅₃Sn₄₇ oxide", "family": "amorphous oxide semiconductors", "design": {"base": "Sn", "second": "Zn", "second_percent": 53, "third": null, "third_percent": 0, "fourth": null, "fourth_percent": 0}, "nominal_atomic_percent": {"O": 59.51, "Sn": 19.03, "Zn": 21.46}, "method": "One cell of this glass, which learned potentials quenched from the melt and DFT then relaxed. One cell's values scatter about the glass's. Springs kept the hot anions from pairing. So fast a quench leaves more disorder than a real glass has, and the composition may really crystallise or unmix. VASP then calculated the cells in r²SCAN+rVV10 at one k-point, without spin. A cell counts as relaxed if no force is over 0.15 eV/Å. A learned potential proposes how the ions follow a strain or a field, and directions in which it slides are pinned. That can leave one cell's modulus a fifth too high. The moduli are Voigt's averages, an upper bound. Neighbours are counted within 1.32 times the cation's usual distance to its three nearest anions, and their means are over the cations. The mean bond length averages each kind of bond's median. The formation energy is from the elements' crystals and molecules, whose runs had their own cutoff and k-meshes, with no correction. The electrons' responses are plain r²SCAN's. ε∞ is from our DFT code, by perturbation theory on a 3×3×3 mesh, with the cells as VASP had relaxed them. The ions' part of κ is VASP's, with Born charges from a finite field at one k-point. The spectrum is VASP's, of independent electrons on a 3×3×3 mesh, with the empty bands raised by HSE06's shift. Tauc's line is fitted where α is 30,000 to 200,000 per cm, and no gap is given where it ends well below the cells' lowest transitions. The index is at 633 nm, from our DFT code's ε∞, with that spectrum's dispersion.", "check_against_measurements": {"summary": "Against measurements on dense films and bulk glasses of oxides and oxynitrides, this method's mean error, and its root-mean-square error in a change, were: density 1% low and 5% (45 cases); Young's modulus 18% low and 21% (29 cases); index 1% high and 3% (34 cases); dielectric constant κ 3% low and 37% (76 cases); Tauc gap 13% low and 23% (31 cases, and 1 with no value). Over amorphous materials of all sorts, they were 1% high and 2% for 50 bond lengths, and 1% high and 13% for 53 coordination numbers. No formation energy or thermal conductivity was compared. Those cases had ε∞ from VASP's finite field at one k-point, so the index and κ with our DFT code's ε∞ haven't been compared with measurements.", "properties": {"density": {"bar": "met", "least_change_taken_as_resolved": "12%"}, "Young's modulus": {"bar": "missed, with an error in a change of 21% (23% among films), against a bar of 11% and 64% for predicting no change", "least_change_taken_as_resolved": "26%"}, "refractive index": {"bar": "missed, with an error in a change of 4.1% among films, against a bar of 3.5% and 19% for predicting no change", "least_change_taken_as_resolved": "7%"}, "dielectric constant κ": {"bar": "missed, with an error in a change of 37% (45% among films), against a bar of 15% and 90% for predicting no change", "least_change_taken_as_resolved": "57%"}, "mean bond length": {"bar": "missed, with an error in a change of 2.7% among films, against a bar of 2% and 22% for predicting no change", "least_change_taken_as_resolved": "4%"}, "mean coordination number": {"bar": "missed, with an error in a change of 13% (15% among films), against a bar of 10% and 69% for predicting no change", "least_change_taken_as_resolved": "17%"}}}, "atoms_in_the_cell": {"O": 59, "Sn": 19, "Zn": 21}, "density_g_per_cm3": 6.266, "youngs_modulus_gpa": 116.241, "mean_coordination": 5.125, "mean_bond_length_angstrom": 2.041, "formation_energy_ev_per_atom": -1.675, "static_dielectric_constant": 14.197, "refractive_index": 2.137, "bulk_modulus_gpa": 112.877, "shear_modulus_gpa": 43.753, "electronic_dielectric_constant": 4.323, "hse06_gap_between_levels_at_gamma_ev": 2.338, "failures": [], "structure_from_the_learned_potential": {"cubic_cell_side_angstrom": 10.673, "positions_angstrom": {"O": [[9.858, 8.452, 8.55], [6.581, 5.081, 8.866], [0.493, 7.676, 0.129], [6.826, 1.737, 2.328], [1.91, 2.73, 0.894], [4.261, 8.875, 2.879], [5.994, 5.661, 3.488], [9.816, 9.059, 4.841], [6.456, 2.386, 7.389], [4.131, 4.331, 7.136], [3.788, 0.814, 7.379], [8.806, 7.887, 2.183], [0.002, 5.24, 1.508], [9.857, 2.819, 1.676], [3.783, 8.78, 10.631], [2.505, 4.438, 3.086], [9.622, 2.867, 6.982], [5.632, 2.222, 10.091], [0.307, 3.737, 4.362], [8.889, 0.24, 7.598], [1.444, 4.567, 6.395], [3.576, 8.896, 6.136], [7.489, 1.053, 5.322], [10.175, 6.19, 3.949], [1.857, 6.546, 8.538], [4.889, 0.287, 4.824], [3.236, 6.139, 0.853], [3.589, 3.84, 9.616], [2.011, 9.936, 4.206], [3.324, 0.727, 10.181], [4.82, 3.818, 1.665], [8.163, 3.257, 4.046], [7.256, 9.947, 3.25], [1.725, 7.255, 2.922], [8.835, 5.944, 10.142], [1.528, 2.561, 7.972], [9.551, 0.25, 2.145], [1.202, 10.282, 1.565], [2.437, 2.079, 5.008], [8.242, 10.188, 10.288], [5.494, 6.731, 6.602], [3.862, 1.213, 2.23], [10.201, 1.141, 4.641], [6.444, 7.422, 1.089], [7.898, 4.686, 1.745], [1.849, 9.374, 8.741], [9.386, 6.224, 7.164], [7.041, 7.657, 8.876], [3.571, 6.21, 4.558], [7.095, 4.778, 6.062], [0.398, 4.656, 9.508], [5.979, 10.038, 8.116], [8.502, 2.621, 9.991], [1.412, 7.308, 5.641], [0.305, 0.799, 9.797], [5.903, 10.375, 0.888], [7.494, 8.418, 6.473], [1.145, 0.427, 6.68], [5.146, 3.369, 4.435]], "Sn": [[6.457, 3.693, 2.846], [7.352, 6.359, 7.357], [5.085, 5.136, 5.463], [8.451, 1.184, 3.515], [5.369, 3.556, 8.576], [1.44, 5.431, 4.543], [2.098, 0.698, 8.547], [2.999, 0.278, 5.616], [7.871, 2.904, 6.072], [7.978, 9.378, 8.447], [2.179, 4.457, 8.25], [3.902, 2.424, 0.492], [10.382, 6.546, 9.003], [5.405, 0.015, 2.862], [9.36, 4.176, 0.226], [10.615, 7.161, 2.067], [0.698, 2.565, 5.928], [2.903, 8.155, 4.296], [0.369, 1.354, 1.097]], "Zn": [[3.418, 2.762, 3.547], [10.034, 10.461, 6.168], [7.451, 6.533, 2.492], [0.162, 9.469, 9.915], [9.523, 1.724, 8.653], [3.007, 10.102, 1.162], [1.856, 4.699, 1.19], [4.076, 5.515, 2.529], [5.383, 8.621, 6.873], [4.597, 7.683, 1.286], [10.068, 7.298, 5.632], [7.233, 1.245, 0.14], [4.953, 10.145, 9.79], [5.766, 0.745, 6.615], [2.097, 8.122, 7.307], [2.44, 7.444, 10.26], [7.63, 9.183, 1.185], [9.647, 4.307, 3.158], [0.239, 10.165, 3.476], [7.869, 9.108, 4.789], [6.899, 6.333, 10.307]]}}, "structure_relaxed_by_dft": {"cubic_cell_side_angstrom": 10.661, "positions_angstrom": {"O": [[9.847, 8.444, 8.537], [6.58, 5.066, 8.863], [0.49, 7.659, 0.122], [6.814, 1.736, 2.323], [1.903, 2.717, 0.904], [4.254, 8.873, 2.871], [5.982, 5.657, 3.491], [9.812, 9.053, 4.832], [6.457, 2.388, 7.382], [4.131, 4.317, 7.13], [3.793, 0.817, 7.382], [8.796, 7.885, 2.203], [10.653, 5.237, 1.51], [9.841, 2.809, 1.678], [3.787, 8.779, 10.603], [2.491, 4.443, 3.076], [9.613, 2.865, 6.977], [5.627, 2.208, 10.083], [0.301, 3.733, 4.365], [8.87, 0.24, 7.585], [1.453, 4.567, 6.389], [3.57, 8.893, 6.125], [7.478, 1.059, 5.309], [10.17, 6.187, 3.945], [1.861, 6.534, 8.524], [4.887, 0.296, 4.815], [3.248, 6.133, 0.835], [3.581, 3.831, 9.61], [2.022, 9.939, 4.187], [3.312, 0.727, 10.168], [4.811, 3.809, 1.66], [8.149, 3.26, 4.037], [7.246, 9.934, 3.243], [1.732, 7.262, 2.9], [8.826, 5.937, 10.125], [1.52, 2.559, 7.965], [9.531, 0.245, 2.138], [1.19, 10.242, 1.545], [2.439, 2.086, 5.008], [8.247, 10.171, 10.28], [5.479, 6.721, 6.606], [3.852, 1.207, 2.225], [10.191, 1.14, 4.637], [6.44, 7.409, 1.102], [7.873, 4.686, 1.729], [1.843, 9.357, 8.734], [9.382, 6.198, 7.165], [7.028, 7.648, 8.873], [3.56, 6.207, 4.556], [7.09, 4.782, 6.05], [0.405, 4.64, 9.51], [5.981, 10.027, 8.098], [8.48, 2.623, 9.981], [1.405, 7.309, 5.626], [0.301, 0.804, 9.786], [5.894, 10.359, 0.885], [7.512, 8.377, 6.459], [1.148, 0.422, 6.668], [5.145, 3.36, 4.433]], "Sn": [[6.447, 3.691, 2.839], [7.346, 6.353, 7.354], [5.072, 5.131, 5.458], [8.444, 1.191, 3.508], [5.365, 3.545, 8.575], [1.438, 5.428, 4.543], [2.091, 0.695, 8.537], [3.006, 0.285, 5.612], [7.864, 2.909, 6.063], [7.971, 9.364, 8.437], [2.176, 4.45, 8.245], [3.894, 2.416, 0.491], [10.376, 6.539, 8.996], [5.401, 0.019, 2.858], [9.344, 4.171, 0.23], [10.604, 7.161, 2.064], [0.697, 2.561, 5.921], [2.9, 8.151, 4.285], [0.366, 1.343, 1.098]], "Zn": [[3.403, 2.766, 3.529], [10.03, 10.436, 6.171], [7.441, 6.533, 2.515], [0.153, 9.46, 9.919], [9.505, 1.723, 8.645], [3.011, 10.086, 1.172], [1.844, 4.691, 1.171], [4.067, 5.517, 2.517], [5.357, 8.602, 6.889], [4.6, 7.689, 1.275], [10.045, 7.29, 5.633], [7.233, 1.234, 0.145], [4.95, 10.158, 9.766], [5.785, 0.738, 6.595], [2.08, 8.119, 7.29], [2.446, 7.452, 10.233], [7.629, 9.17, 1.195], [9.63, 4.312, 3.162], [0.242, 10.153, 3.478], [7.864, 9.077, 4.768], [6.892, 6.321, 10.31]]}}, "run_times": ["r²SCAN response to a field in our DFT code, 4 runs (99 to 101 atoms): 26 to 36 s each on one H100."]}